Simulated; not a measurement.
{"formula": "Ag2CdGeS4", "space_group": "Pmn2_1", "property": "barrier to an ion's migration", "of": {"ion": "Ag", "charge": 1, "mechanism": "vacancy", "path": "the easiest that leads in all three directions"}, "method": {"name": "r²SCAN in a supercell, on paths from nudged elastic bands in the learned potential PET-MAD", "program": "The DFT code, with UPET 0.3.1 and ASE 3.30 for the paths"}, "notes": ["The barrier is the least energy, above the lowest form of one isolated vacancy, at which the hops that were found join into one network in three directions. The energy to make the vacancy, its binding to other defects, and zero-point motion are left out.", "The supercell has 64 atoms and repeats every 12.5 Å, with the crystal's lattice held. The vacancy is made by removing Ag⁺, against a uniform background charge, so no polaron goes with it.", "The potential's own values, the neighbours at the saddle and the size corrections come from structures that the learned potential PET-MAD relaxed and DFT didn't. The potential was trained on r²SCAN, and has no notion of charge.", "Each energy has its own size correction, for the strain between the defect and its periodic copies, which the potential finds in a cell of 256 atoms.", "Fixed settings of the search for hops, unless a run says otherwise: BFGS relaxes the defect's forms to 0.015 eV/Å or for 150 steps, whichever comes first. A band starts with 5 to 9 images between its ends, and has springs of 1 eV/Å² and the improved tangent. FIRE moves it to 0.3 eV/Å or for 25 steps, and then, with its top image climbing and looser limits for the others, to 0.04 eV/Å or for 80 steps. A band that passes a resting place is split there. A top image that hasn't settled is then moved on its own, by BFGS. A hop is given up if its ends relax to other places, if over 0.12 eV/Å is left on its top image, or if an atom jumps over 2.2 Å between images. In a larger cell BFGS relaxes each form and saddle to 0.01 eV/Å or for 110 steps, with a saddle kept from moving along its band. Any band still running 120 minutes into the search is stopped, and so is any relaxation at 180 minutes.", "Fixed settings of DFT's correction of a hop: it takes up to 10 quasi-Newton steps, which start from the potential's force constants and move no atom over 0.2 Å. They end once the next is predicted to change the energy by under 0.02 eV, or 0.06 after the last that is allowed, and that change is added. A saddle whose first forces reach 0.15 eV/Å (rms) is also tested by a step off it, if any step is left.", "The remaining notes are on the crystal's structure and ground state.", "r²SCAN puts Cu's and Ag's filled d levels too high, so such a compound's gap is typically 0.6 to 1.1 eV too narrow, and can close."], "caution": "Some of these results are doubtful; see the notes after them.", "values": {"barrier_in_all_three_directions_eV": 1.19, "hops_calculated_in_DFT": [{"between": "two Ag sites", "length_Å": 5.72, "saddle_above_the_lowest_form_eV": 1.19}], "neighbours_of_the_moving_ion": {"at_the_limiting_saddle": "3 S at 2.48 to 2.66 Å and 2 Cd at 2.85 to 2.90 Å", "nearest_other_atom_there": "Ge at 2.89 Å", "nearest_S_there_had_they_not_moved": "2.26 to 2.73 Å", "nearest_S_when_it_is_on_its_lattice_site": "4 at 2.52 to 2.57 Å"}, "size_correction_in_the_barrier_eV": -0.03, "by_the_learned_potential_alone": {"barrier_in_all_three_directions_eV": 1.19, "energies_along_the_limiting_hop_without_size_correction_eV": [0.01, 0.14, 0.42, 0.72, 1.1, 1.22, 1.06, 0.81, 0.48, 0.18, 0.0], "limiting_hop_bows_by_Å": 0.3}}, "structure": {"cell": {"a": 7.79, "b": 7.096, "c": 6.656}, "sites": [["Ag", "4b", 0.242, 0.1725, 0], ["Cd", "2a", 0, 0.3583, 0.4812], ["Ge", "2a", 0, 0.6734, 0.9847], ["S", "2a", 0, 0.3809, 0.8657], ["S", "2a", 0, 0.68, 0.319], ["S", "4b", 0.2317, 0.8308, 0.8778]], "relaxed_in": "r²SCAN", "starting_structure": "a calculated one from the Materials Project"}, "ground_state": {"method": "r²SCAN", "program": "dft", "energy_above_hull_meV_per_atom": 0, "magnetic_order": "none"}, "notes_on_the_results": {"notes": ["For the vacancy and the saddle, DFT's energy is that of a structure which the potential relaxed and DFT didn't, since DFT's forces on it were already small. The path also needs 2 other kinds of hop, with lower saddles, which this calculation left to the potential. The search tries no hop longer than 6.3 Å, and the 1.19 eV hop is nearly that long, so it may have missed a lower path.", "On the potential's vacancy and saddle, r²SCAN found forces of 0.04 eV/Å (rms), so small that the energy to be gained by relaxing was only estimated.", "The easiest path, which crosses the crystal along a, takes 0.54 eV, by a calculation that rests partly on structures which only the potential relaxed.", "In the supercell the potential has 0.56 eV for the saddle that limits its own easiest path, and on the same structures, with no atom moved, a second potential, PET-OMat, has 0.55 eV.", "The search follows a limited number of forms and hops, and can miss a lower path. Of 6 candidate hops, all were followed to a saddle."]}, "run_times": {"this_property": ["The learned potential PET-MAD, relaxations and nudged elastic bands for a vacancy's hops (63 atoms, at least 6 paths, minima and saddles relaxed again with 255 atoms): 2.0 min on 16 vCPUs (Intel Xeon).", "The learned potential PET-MAD, finite-difference Hessian to precondition DFT's steps, 2 runs (63 atoms): 45 to 62 s each on 4 vCPUs (AMD EPYC).", "r²SCAN single point, 2 runs (63 atoms, 1 k-point, charged cell): 27 to 50 s each on 4 vCPUs (Intel Xeon).", "Together these used 44 vCPU-minutes."]}}